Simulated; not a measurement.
{"formula": "NaLiSe", "space_group": "Pnma", "property": "relaxed structure and formation energy", "method": {"name": "r²SCAN", "program": "dft", "known_error": "On compounds other than oxides and halides in our tests, it missed measured formation enthalpies by 0.06 eV per atom and volumes by 1.6% on average. Its competing phases and elements may have used any of our builds. Put on one zero, their energies agreed within 0.13 meV per atom in nine of ten, but about one magnetic run in fifty ended in another state."}, "notes": ["A learned potential took the relaxation's first steps, and DFT finished it. No distortion of lower symmetry was looked for, except any that an order of spins or orbitals brings, so the crystal may be unstable against one.", "The hull is built from a list of measured and predicted phases of these elements, in the same method. Most of those were relaxed by a learned potential and then loosely by DFT, which in a few left the potential's cell as it was.", "The formation energy is relative to bcc Na, bcc Li and trigonal Se.", "The gap in r²SCAN is typically 20 to 30% too narrow, by our tests."], "structure": {"cell": {"a": 7.143, "b": 4.241, "c": 7.718}, "sites": [["Na", "4c", 0.0149, 0.25, 0.1833], ["Li", "4c", 0.1428, 0.25, 0.5715], ["Se", "4c", 0.2777, 0.25, 0.8926]], "relaxed_in": "r²SCAN", "before_relaxation": {"source": "a calculated one from the Materials Project", "space_group": "Pnma", "cell": {"a": 7.119, "b": 4.239, "c": 7.681}, "sites": [["Na", "4c", 0.0127, 0.25, 0.1853], ["Li", "4c", 0.1441, 0.25, 0.5732], ["Se", "4c", 0.2774, 0.25, 0.8949]]}}, "values": {"formation_energy_eV_per_atom": -1.359, "energy_above_hull_meV_per_atom": 0, "cohesive_energy_eV_per_atom": 3.09, "band_gap_eV": 3.28, "gap_is_direct": true, "least_direct_gap_eV": 3.28, "density_g_per_cm3": 3.09, "volume_Å3_per_atom": 19.48, "magnetic_order": "none", "dimensions_of_bonding": 3, "is_polar": false, "nearest_neighbours_Å": {"Li–Se": 2.59, "Na–Se": 2.92}, "neighbours": {"Na": "5 Se (1 at 2.92, 2 at 3.03 and 2 at 3.05 Å) and 3 Li (2 at 3.06 and 1 at 3.13 Å) [1 more Se at 3.69 Å]", "Li": "4 Se (2 at 2.59, 1 at 2.62 and 1 at 2.66 Å) [LiSe₄ tetrahedron, angles 105 to 115°]", "Se": "4 Li (2 at 2.59, 1 at 2.62 and 1 at 2.66 Å) and 5 Na (1 at 2.92, 2 at 3.03 and 2 at 3.05 Å)"}, "shortest_distances_of_other_pairs_Å": {"Li–Li": 3.14, "Na–Na": 3.54}, "lowest_mixture_of_other_formulas": [{"formula": "Li2Se", "space_group": "Fm-3m", "share_of_atoms": 0.5, "formation_energy_eV_per_atom": -1.429, "structure_is_from": "the Materials Project"}, {"formula": "Na2Se", "space_group": "Fm-3m", "share_of_atoms": 0.5, "formation_energy_eV_per_atom": -1.266, "structure_is_from": "the Materials Project"}], "energy_above_that_mixture_meV_per_atom": -11}, "notes_on_the_results": {"notes": ["Through its 5 Se, Na shares edges with 6 Na and 6 Li, and corners with 8 Na (Na–Se–Na 136°) and 8 Li. Through its 4 Se, Li shares edges with 6 Na and 2 Li, and corners with 8 Na and 8 Li (Li–Se–Li 110 to 125°).", "Another structure of this formula, one built by analogy with a form of NaLiS, in space group P4/nmm, is level with the crystal, and its volume is about 3% larger.", "The relaxed crystal is itself among the listed phases, one from the Materials Project, and the Materials Project or the COD lists a sample in its space group.", "No moments survive from a start with parallel spins.", "The band gap is direct, at Γ."]}, "run_times": {"relaxation_and_ground_state": ["r²SCAN single point, 2 runs (12 atoms): 11 s (54 k-points, spin-polarised) and 13 s (168 k-points) on 4 vCPUs (AMD EPYC).", "r²SCAN relaxation (12 atoms, 54 k-points, 4 steps): 12 s on 4 vCPUs (AMD EPYC).", "r²SCAN single point with band energies, 2 runs (12 atoms, 54 k-points): 8 s (bands at 4 k-points) and 15 s (bands at 68 k-points) on 4 vCPUs (AMD EPYC).", "Together these used 3.9 vCPU-minutes."]}}